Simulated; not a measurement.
{"formula": "Ag2CdGeSe4", "space_group": "I-42m", "property": "piezoelectric response", "method": {"name": "r²SCAN+rVV10, from the Berry phases and stresses of strained cells, the Born charges and the vibrations at Γ, at 0 K, with the response to a field in r²SCAN", "program": "dft", "known_error": "In our tests of r²SCAN on three crystals like wurtzite, d₃₃ was 2 to 20% from the measured one, and a soft crystal's coefficients, or those whose electrons' and atoms' parts largely cancel, can be much further off."}, "notes": ["The coefficients are the independent ones of one domain, in Voigt's notation, with x along a and y in the plane of a and b. e is for a held strain, and d for a free crystal.", "The remaining notes are on the crystal's structure and ground state.", "r²SCAN+rVV10 puts Cu's and Ag's filled d levels too high, so such a compound's gap is typically 0.6 to 1.1 eV too narrow, and can close."], "caution": "Some of these results are doubtful; see the notes after them.", "structure": {"cell": {"a": 5.856, "c": 12.126}, "sites": [["Ag", "4d", 0, 0.5, 0.25], ["Cd", "2a", 0, 0, 0], ["Ge", "2b", 0, 0, 0.5], ["Se", "8i", 0.2286, 0.2286, 0.3812]], "relaxed_in": "r²SCAN+rVV10", "starting_structure": "a calculated one, made by putting other elements into a structure from the Materials Project or the Crystallography Open Database and relaxing it with the learned potential PET-OMat"}, "values": {"largest_longitudinal_e_C_per_m2": null, "largest_longitudinal_d_pC_per_N": null, "largest_shear_d_pC_per_N": null, "size_of_hydrostatic_d_pC_per_N": null, "largest_longitudinal_g_mV_m_per_N": null, "largest_thickness_coupling_k2_percent": null, "largest_shear_thickness_coupling_k2_percent": null, "largest_clamped_film_e31f_C_per_m2": null, "largest_harvesting_figure_GPa": null, "e_C_per_m2": null, "d_pC_per_N": null}, "ground_state": {"method": "r²SCAN+rVV10", "program": "dft", "energy_above_hull_meV_per_atom": 21, "magnetic_order": "none"}, "notes_on_the_results": {"notes": ["The numbers that follow are only as calculated, and are too unsure to count as results. In r²SCAN+rVV10 the least direct gap is only 0.28 eV, which is too small for us to rely on the response to a field.", "Piezoelectric stress coefficients, with x along a and y in the plane of a and b: e₁₄ = −0.26 and e₃₆ = −0.20 C/m². Strain coefficients, for a free crystal, as calculated but too unsure to count: d₁₄ = −19.7 and d₃₆ = −9.5 pC/N.", "Elastic constants, with the atoms free and no field: C₁₁ = 66.4, C₁₂ = 51.8, C₁₃ = 50.7, C₃₃ = 69.9, C₄₄ = 13.3 and C₆₆ = 20.6 GPa.", "The longitudinal e is largest in size along (x, y, z) = (0.58, 0.58, 0.58), at −0.28 C/m². Of that, +0.73 comes from the electrons with the atoms held, and −1.01 from the atoms' shifts.", "A plate's most nearly longitudinal thickness vibration has a coupling k² of up to 0.9%, with the plate's normal along (x, y, z) = (0.56, 0.56, 0.60). Along it, the static permittivity with the cell held is 12.1, and the stiffness against stretching is 77 GPa. A shear thickness vibration's k² is too unsure to count as a result, since a small error in the forces would change it by more than a quarter.", "In a film that its substrate holds in the plane, the transverse coefficient e₃₁,f, which is the charge on its faces for a stretch in the plane, is up to 0.34 C/m² in size, with the film's normal along (x, y, z) = (0.59, 0.59, 0.56). With that normal, e₃₁,f is +0.34 C/m² for a stretch along (x, y, z) = (−0.39, −0.39, 0.83), against +0.28 for one across that. Of the +0.34, −0.90 comes from the electrons with the atoms held, and +1.24 from the atoms' shifts. The harvesting figure e₃₁,f²/ε is up to 1.1 GPa, with the normal along (x, y, z) = (0.58, 0.58, 0.56), where the film's relative permittivity is 12.3.", "In size, the largest longitudinal d is 9.4 pC/N, along (x, y, z) = (0.58, 0.58, 0.58). The largest voltage coefficient g of a plate with electrodes on its faces, which is d over the free crystal's permittivity, both along its normal, is 84.6 mV m/N, along (x, y, z) = (0.56, 0.56, 0.60). The largest shear coefficient of any cut is 19.7 pC/N in size, with the field along a, and the shear in the plane normal to the field. The crystal isn't polar, so an equal pressure on all sides gives no polarisation.", "Those oversensitive figures came out as follows: the shear k² 4.4%.", "The electrons' and the atoms' parts largely cancel, so e and the figures that follow from it are rough."]}, "run_times": {"this_property": ["r²SCAN+rVV10 finite-difference Γ-point phonons with their ground state (8 atoms, 200 k-points): 77 s on 16 vCPUs (AMD EPYC).", "r²SCAN DFPT permittivity and Born charges with their ground state (8 atoms, 200 k-points, further k-points of its own for the field's response): 43 s on 16 vCPUs (AMD EPYC).", "r²SCAN+rVV10 single point with Berry-phase polarisation (8 atoms, 8×8×8 k-mesh): 2.1 min on 4 vCPUs (AMD EPYC).", "r²SCAN+rVV10 single point with Berry-phase polarisation, 4 runs (8 atoms, 8×8×8 k-mesh): 39 to 56 s each on 16 vCPUs (AMD EPYC), summing to 3.2 min.", "Together these used 92 vCPU-minutes."]}}